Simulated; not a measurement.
{"formula": "MoC", "space_group": "P6_3/mmc", "property": "the elastic constants, and the bulk, shear and Young's moduli", "method": {"name": "small strains, starting from the crystal as relaxed in LAK", "program": "VASP 6.6.1", "run_in": "LAK", "as_run": ["VASP strained the relaxed crystal, in LAK."], "in_general": "The cell is strained slightly along each independent direction, its atoms are relaxed, and the elastic constants are read from the stresses, in the ground state's own method and magnetic order. The moduli are Hill's means for a dense polycrystal at 0 K. They say how a perfect crystal gives at first, and nothing of when it yields or breaks. Our DFT code, VASP or ABINIT gives the forces and stresses, and our own scripts fit the constants to them. Outside our DFT code they also relax the atoms, and they correct VASP's stress for its cutoff."}, "notes": ["VASP strained the relaxed crystal, in LAK."], "structure": {"cell": {"a": 3.045, "c": 10.632}, "sites": [["Mo", "4f", "1/3", "2/3", 0.6195], ["C", "2a", 0, 0, 0], ["C", "2c", "1/3", "2/3", 0.25]], "relaxed_in": "LAK", "starting_structure": "a calculated one from the Materials Project"}, "values": {"bulk_modulus_in_GPa": 331, "shear_modulus_in_GPa": 134, "Young's_modulus_in_GPa": 354}, "notes_on_the_results": {"notes": ["Elastic constants in GPa (atoms relaxed under strains of about 2%, x along a and y in the plane of a and b): C₁₁ = 522, C₁₂ = 157, C₁₃ = 289, C₃₃ = 482, C₄₄ = 127.", "A polycrystal, by Hill's mean: bulk modulus 331 GPa, shear modulus 134 GPa, Young's modulus 354 GPa, Poisson's ratio 0.32."]}, "run_times": {"this_calculation": ["The learned potential PET-OMat, finite-difference Hessian to precondition DFT's relaxation, 4 runs (8 atoms): 16 to 17 s each on 4 vCPUs (AMD EPYC), summing to 65 s.", "VASP, LAK relaxation in a fixed cell for the elastic constants, 2 runs (8 atoms, 3,388 k-points): 5.0 min (3 steps) and 5.6 min (4 steps) on 16 vCPUs (AMD EPYC).", "VASP, LAK relaxation in a fixed cell for the elastic constants, 2 runs (8 atoms, 3,388 k-points): 26 min (5 steps) and 40 min (6 steps) on 32 vCPUs (AMD EPYC).", "Together these used 38 vCPU-hours."]}}